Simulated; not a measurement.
{"formula": "LaC2IO6", "space_group": "C2/c", "property": "lattice thermal conductivity", "of": {"temperature_K": 600}, "method": {"name": "the phonons' Boltzmann equation with three-phonon, four-phonon and isotope scattering, and wave-like tunnelling between branches, on forces from r²SCAN", "program": "The DFT code, phono3py 4.13 and FourPhonon 1.3, with our own scripts for the force constants", "known_error": "In our tests near 300 K, some in PBEsol, crystals that were too anharmonic for this method or had imaginary modes came out at 0.3 to 4 times the measured value."}, "notes": ["The crystal is taken as perfectly ordered, and any mixing of its elements on one kind of site, as in a solid solution, would usually lower the conductivity, and greatly if their masses differ widely.", "Wavevectors q are in the reciprocal axes of the conventional cell.", "The values leave out spin–orbit coupling.", "The remaining notes are on the crystal's structure and ground state.", "The gap in r²SCAN is typically 20 to 30% too narrow, by our tests.", "With spin–orbit coupling a gap in r²SCAN is usually too narrow, so it needn't be nearer the real one than the gap without."], "caution": "Some of these results are doubtful; see the notes after them.", "values": {"conductivity_W_per_m_K": null}, "structure": {"cell": {"a": 9.714, "b": 9.405, "c": 7.98, "beta": 123.68}, "sites": [["La", "4e", 0, 0.074, 0.25], ["C", "8f", 0.2429, 0.3588, 0.2203], ["I", "4e", 0, 0.6038, 0.25], ["O", "8f", 0.1331, 0.0873, 0.6171], ["O", "8f", 0.1503, 0.2653, 0.2163], ["O", "8f", 0.2272, 0.4124, 0.0578]], "relaxed_in": "r²SCAN", "starting_structure": "a calculated one from the Alexandria database"}, "ground_state": {"method": "r²SCAN", "program": "dft", "energy_above_hull_meV_per_atom": 51, "magnetic_order": "none"}, "notes_on_the_results": {"notes": ["The conductivity isn't settled, since the calculation gives its phonons a mean width of 12.3% of their frequencies, which is too wide for the method, whose limit is 8%. That width may be the method's error, since the crystal has stiff bonds, with phonons up to 1654 cm⁻¹, and where such bonds swing, as in a molecular ion, this method can overstate four-phonon scattering. Without four-phonon scattering, whose calculated rates are unsure once they are so high, the mean width would be 3.3%. The fitted force constants give no imaginary phonon.", "The solution itself came to 1.63 W/(m K), as a mean over directions. That and the figures below may be far off, and count as no values. In our tests, crystals that were too anharmonic mostly came out at 0.4 to 0.9 times their measured conductivities, but CuI at 4 times. The force constants were fitted to the forces in 70 randomly displaced supercells, with Born charges found by perturbation theory with r²SCAN.", "By direction, the solution came to 1.37 W/(m K) along a, 1.17 along b and 1.90 along c, and its principal values are 1.17, 1.34 and 2.38. The lowest lies along b.", "The heat capacity is 2.29 MJ/(m³ K). In displacements as large as classical thermal motion's, the cubic forces are 18% of the harmonic ones. The strongest bonds set that figure, which says little of a loosely held atom. Over all the modes, most of which carry little heat, the phonons' widths are on average 12.3% of their frequencies, and would be 3.3% without four-phonon scattering. Four-phonon collisions make 33% of the scattering of those that carry the heat.", "Half of the heat is carried by phonons below 47 cm⁻¹, and nine tenths below 127, in a spectrum that reaches 1654 and whose widest gap runs from 787 to 1082. Half is carried by free paths of over 7.2 nm, in modes that hold 1.2% of the heat capacity. Half is carried by phonons that are faster than 3.1 km/s, and half by those that live longer than 2.3 ps. These medians follow whichever modes still carry the heat, so more scattering can raise them. Those figures are of the mean over directions. In the worst one, half of the heat is carried by modes that hold 0.66% of the heat capacity, and the carriers' velocities have a median component that way of 1.9 km/s, and their lifetimes a median of 2.4 ps. In the best, those are 0.63%, 2.6 km/s and 2.3 ps.", "By frequency, in steps of 50 cm⁻¹ from zero, the shares of the heat are 53, 32, 6, 1, 1 and 3%, with 4% above 300. By branch, counted from the lowest at each wavevector, the first 6 carry 34, 25, 12, 5, 3 and 2%, and the other 54 together 20%.", "These are the 8 modes with the largest shares of the heat on this mesh of 350 wavevectors, each with its number of equivalent wavevectors, its frequency, speed and lifetime, and their joint share: branch 2 at q = (1/5, 1/5, −1/7), ×4, 24 cm⁻¹, 3.7 km/s, 11 ps, 3.3%; branch 1 at q = (1/5, 0, −1/7), ×2, 17 cm⁻¹, 3.5 km/s, 14 ps, 2.1%; branch 3 at q = (1/5, 0, 0), ×2, 47 cm⁻¹, 6.8 km/s, 3.2 ps, 1.9%; branch 1 at q = (1/5, 1/5, 0), ×4, 16 cm⁻¹, 2.0 km/s, 20 ps, 1.7%; branch 2 at q = (0, 0, 1/7), ×2, 19 cm⁻¹, 2.8 km/s, 18 ps, 1.7%; branch 2 at q = (2/5, 1/5, −1/7), ×4, 43 cm⁻¹, 4.8 km/s, 4.2 ps, 1.7%; branch 2 at q = (0, 1/5, 1/7), ×4, 34 cm⁻¹, 4.0 km/s, 4.8 ps, 1.7%; branch 1 at q = (0, 1/5, 1/7), ×4, 29 cm⁻¹, 4.0 km/s, 4.6 ps, 1.6%. The modes nearest Γ also stand for the longer waves that the mesh misses, so their shares, and those of the lowest frequencies, depend on the mesh. The four-phonon rates are sampled at random, so the lifetime and share of a mode that is scattered mostly that way can be far off.", "It would be 46% higher without four-phonon scattering, the same with one isotope of each element, and the same by relaxation times. Tunnelling between modes gives 31% of it, or 0.50 W/(m K), which is left out of the shares of the heat above. Our own correction for the longest sound waves, which phono3py's mesh samples poorly, gives 8% of the conductivity. In grains of 100 nm, whose walls scatter every phonon, it is 1.50 W/(m K), or 92% as much. That includes 0.50 W/(m K) of tunnelling, which was calculated again with the walls' scattering added to the modes' widths. Of the heat in those grains, tunnelling aside, half is carried below 51 cm⁻¹ and nine tenths below 141, and the lowest three branches carry 67%. With tunnelling, the conductivity within such a grain is 1.27 W/(m K) along a, 1.08 along b and 1.72 along c. Tunnelling isn't calculated again for the mean values without four-phonon scattering and with one isotope of each element, but is held at 0.50 W/(m K).", "By the fitted force constants, the lowest optical mode at Γ is 60 cm⁻¹, moving the atoms mostly along b, with 51% of its kinetic energy on La, 27% on I and 18% on O; and the lowest mode of the waves that double the cell, at q = (1/2, 1/2, 1/2), is 26 cm⁻¹, with 56% of its kinetic energy on La, 23% on O and 15% on I. Under 40 cm⁻¹ the fit can be off by tens of cm⁻¹, and can hide a weak instability. A mode can be low because its atoms are heavy, so these shares needn't show which atom is held most loosely.", "At 600 K its phonons are strongly damped. Heat then also shifts their frequencies, which is left out, and can change the value by a third or more. The widths and the four-phonon share may be too high, and the conductivity too low, since the crystal has stiff bonds, with phonons up to 1654 cm⁻¹, and where such bonds swing, as in a molecular ion, this method can overstate four-phonon scattering.", "A separate calculation of its harmonic spectrum, by frozen waves, found no imaginary mode at its own wavevectors."]}, "run_times": {"this_property": ["Drawing of randomly displaced supercells: 2 s on 4 vCPUs (Intel Xeon).", "r²SCAN single point, 44 runs: from 6 s (100 atoms, 2 k-points) to 29 s (100 atoms, 9 k-points) on 16 vCPUs, summing to 7.7 min.", "r²SCAN single point, 30 runs: from 18 s (60 atoms, 4 k-points) to 35 s (80 atoms, 2 k-points) on 4 vCPUs (Intel Xeon), summing to 13 min.", "r²SCAN DFPT permittivity and Born charges with their ground state (20 atoms, 32 k-points, further k-points of its own for the field's response): 19 s on 16 vCPUs (AMD EPYC).", "phono3py and FourPhonon, phonon Boltzmann transport with three-phonon scattering and randomly sampled four-phonon processes, after a fit of force constants to given forces (20 atoms, 350 three-phonon q-points): 7.8 min on 16 vCPUs (AMD EPYC).", "Together these used 5.1 vCPU-hours."]}}